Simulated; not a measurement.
{"step": "Mo(CH3NCH2)* → Mo* + CH3NCH2*", "face": "Mo(111)", "about": "Part of a network of reactions for the thermal atomic layer deposition of Mo on itself. The slab was cut from the crystal at rev-vdW-DF2's lattice (a = 3.149 Å), and is 9.7 Å thick, with its lowest 50% of atoms held. In rev-vdW-DF2 its surface energy is 8% above that of the lowest face that was tried, (110). In rev-vdW-DF2's tests of this slab with Cl, CO and an adatom, a finer k-mesh than the energies' moved an energy of adsorption by up to 0.03 eV (1.5%), a wider cell (where the site was the same) by 0.010 eV (0.6%), and more held layers by 0.06 eV (3.7%), where the percentages are of those energies' mean size.", "method": "Plane-wave PAW DFT in our DFT code. rev-vdW-DF2 made the structures and vibrations, from starts that learned potentials proposed, and r²SCAN+rVV10, optB88-vdW and RPBE are single points on those structures. optB88-vdW is close kin to rev-vdW-DF2, so their agreement shows little, and RPBE has no dispersion, so it binds large fragments too weakly. A star marks what is adsorbed. Each fragment is alone in its cell on a clean face, where a film that grows is crowded and rough. Energies are electronic, with no zero-point energy unless they say so. The slab is Mo84, with its lowest 42 atoms held, in a cell of 1.20 nm² by 27.5 Å, with a dipole correction. Its k-mesh is 2×2 shifted for structures and 3×3 shifted for energies, which are extrapolated from a Gaussian smearing of 0.2 eV. Each energy had a search for lower electronic states. rev-vdW-DF2's also tested for a magnet, and the other methods have spin only where it found one. Wavenumbers are with the slab held still, so by the reduced mass the stretch of a bond to one of its atoms is too low, by up to about half where that atom is much the lighter. Reactants and products are each at their lowest found, and apart, from runs that aren't among those timed here. Atoms count as bonded within 1.22 times the sum of their covalent radii plus 0.1 Å, and hollows of different stacking aren't told apart.", "search": "The learned potential PET-MAD began 18 scans and 40 guesses with the bonds half made, and refined the lowest, which it also tried at 24 other places. Another learned potential climbed from 32 copies of the lowest tops. DFT tried 4 of the lowest paths, and a lower one may exist. Moves between sites and conformers are taken to be faster than the step. One calculator jumped between all these structures, which is the likely cause of any warning on its trajectory's energy.", "known_errors": ["Against 15 barriers of small molecules on Ru, Rh, Ir and NiAl, derived from measurements (three are those of functionals that match molecular beams, one of them RPBE), the mean absolute error was 0.41 eV (46% of the mean size) in rev-vdW-DF2, 0.50 (55%) in r²SCAN+rVV10, 0.35 (39%) in optB88-vdW and 0.16 (18%) in RPBE. On average rev-vdW-DF2 put the 7 from the gas 0.56 eV (77%) too low, the 5 splittings on the surface 0.29 eV (31%) too low and the 3 recombinations 0.28 eV (22%) too high. In rev-vdW-DF2, 29 differences between them of over 0.2 eV (0.87 on average) were 58% off, and 86% had the right sign. So rev-vdW-DF2 missed our pass mark (0.2 eV and 25%, with differences under 50% off and 85% right in sign). RPBE met it. Trends between faces are barely tested. No measured case had a halogen, a precursor or a large ligand, or was on Mo or a silicide.", "In all 26 whole reactions that were checked against tabulated enthalpies (of metal halides, carbonyls and RuO₄), all four methods put the way from the gaseous precursor to the film too far uphill, by a mean 1.6 to 1.9 eV a molecule (47% to 57% of the mean size). Their spread doesn't show this error, and how it's shared among the steps is unknown.", "A random 162 steps were searched again on PET-MAD alone, about three times as hard and from another seed. In rev-vdW-DF2 its top was over 0.1 eV lower (about 14% of a typical barrier) in 24, and that much higher in 11. Only 10 of the lower ones were converged saddles that lead to the products, and those were at most 0.5 eV lower.", "As a test of the program alone, VASP made r²SCAN+rVV10 single points on the same structures for 1099 steps of smaller fragments without spin. Its barriers differed from our DFT code's by a mean 0.004 eV (0.6% of their mean size), and by at most 0.03."], "outcome": "The top is a saddle that was converged on DFT's forces, with a negative curvature along its mode. DFT relaxations from its two sides gave the structures before and after it. Those could stop at 0.05 eV/Å, so either may be a shelf and no true minimum.", "top_above_the_reactants_eV": {"rev-vdW-DF2": 0.65, "r²SCAN+rVV10": 0.71, "optB88-vdW": 0.61, "RPBE": 0.52, "range": "0.19 eV, 31% of their mean size (0.10 eV without RPBE)"}, "reaction_energy_eV": {"rev-vdW-DF2": -0.06, "r²SCAN+rVV10": -0.03, "optB88-vdW": -0.06, "RPBE": 0.01, "range": "0.07 eV, of values near zero (0.03 eV without RPBE)", "signs": "too near zero to tell"}, "rates": {"about": "By transition-state theory, at kT/h over the highest in free energy of the top and the two sides, with no tunnelling, diffusion or count of equivalent paths. Where two fragments meet, a constant is per site, and is to be multiplied by both coverages. The adsorbate's atoms vibrate harmonically on a rigid slab, with imaginary modes and those under 50 cm⁻¹ raised to that, which understates the entropy of what is loosely bound.", "°C": [200, 300, 400], "forward": {"rev-vdW-DF2_zero_point_change_to_the_top_eV": 0.0, "rev-vdW-DF2_prefactor_over_the_top_at_300_°C_per_s": "1.3e+13", "log10_rate_constant_per_s": {"rev-vdW-DF2": [6.1, 7.4, 8.3], "r²SCAN+rVV10": [5.5, 6.8, 7.8], "optB88-vdW": [6.5, 7.7, 8.5], "RPBE": [7.5, 8.5, 9.2], "range": [2.0, 1.7, 1.4], "range_without_RPBE": [1.0, 0.9, 0.7]}}, "backward": {"rev-vdW-DF2_zero_point_change_to_the_top_eV": 0.0, "rev-vdW-DF2_prefactor_over_the_top_at_300_°C_per_s": "9.5e+12", "log10_rate_constant_per_s": {"rev-vdW-DF2": [5.4, 6.8, 7.7], "r²SCAN+rVV10": [5.1, 6.5, 7.5], "optB88-vdW": [5.8, 7.0, 7.9], "RPBE": [7.5, 8.5, 9.2], "range": [2.4, 2.0, 1.7], "range_without_RPBE": [0.7, 0.5, 0.4]}}}, "in_rev-vdW-DF2": {"apart": {"Mo(CH3NCH2)*": "Mo to 7 Mo; C to 2 Mo; N to 1 Mo", "Mo*": "Mo to 7 Mo", "CH3NCH2*": "C to 2 Mo; N to 2 Mo"}, "along_the_path": {"before": {"eV_against_the_top_on_the_structures_mesh": -0.48, "parting_Mo1–N5_Å": 2.12, "bonded": "Mo to 7 Mo; C to 1 Mo; N to 1 Mo"}, "top": {"eV_against_the_top_on_the_structures_mesh": 0.0, "parting_Mo1–N5_Å": 2.76, "bonded": "Mo to 7 Mo; C to 1 Mo; N to 1 Mo"}, "after": {"eV_against_the_top_on_the_structures_mesh": -0.42, "parting_Mo1–N5_Å": 3.86, "bonded": "Mo to 7 Mo; C to 2 Mo; N to 1 Mo"}}, "at_the_top": {"bonds_to_the_slab_Å": {"Mo1–Mo(s)": [2.45, 2.63, 2.66, 2.69, 3.02, 3.04, 3.09], "C2–Mo(s)": [2.23], "N5–Mo(s)": [2.01]}, "own_bonds_Å": {"C2–H3": 1.1, "C2–H4": 1.1, "C2–N5": 1.43, "N5–C6": 1.45, "C6–H7": 1.1, "C6–H8": 1.11, "C6–H9": 1.1}, "bader_charge_e": -0.71, "bader_charges_e": {"Mo1": -0.01, "C2": 0.04, "H3": -0.0, "H4": 0.01, "N5": -1.1, "C6": 0.34, "H7": -0.01, "H8": -0.0, "H9": 0.01}, "work_function_eV": {"clean": 4.27, "with_it": 4.01}, "d_band_centre_of_the_bonded_atoms_when_clean_eV": -0.17, "largest_move_of_a_slab_atom_Å": 0.13, "wavenumbers_cm-1": "107i 65 82 116 131 181 201 225 325 365 497 614 830 971 1049 1074 1150 1178 1380 1406 1415 1427 2847 2911 2927 2965 3002", "structure_Å": "Mo1 0.00 0.00 0.89; C2 3.71 -0.61 1.98; H3 4.37 -1.43 2.30; H4 4.04 0.37 2.36; N5 2.32 -0.92 2.08; C6 1.92 -2.03 2.92; H7 0.89 -2.33 2.69; H8 2.58 -2.91 2.74; H9 1.99 -1.77 3.99; Mo(s) -0.04 0.00 -1.56; Mo(s) -2.61 0.50 -0.68; Mo(s) 0.78 -2.47 -0.70; Mo(s) 1.66 1.96 -0.71; Mo(s) -0.89 2.37 0.07; Mo(s) 2.47 -0.50 0.12; Mo(s) -1.72 -1.89 0.06"}}, "run_times": ["a search for a fragment's poses with the learned potential PET-MAD (93 atoms): 329 s on 16 vCPUs (Intel Xeon).", "a search for a step's saddles with the learned potential PET-MAD (93 atoms): 1,607 s on 16 vCPUs (AMD EPYC).", "rev-vdW-DF2 search for a saddle and its ends in our DFT code, with the learned potential PET-MAD choosing the steps, 2 runs (93 atoms): 892 to 4,010 s each on 16 vCPUs (AMD EPYC, Intel Xeon).", "rev-vdW-DF2 relaxation of a slab in our DFT code (84 atoms): 71 s on 16 vCPUs (Intel Xeon).", "rev-vdW-DF2 single point on a slab in our DFT code, with a search for lower electronic states, 3 runs (84 to 93 atoms): 73 to 690 s each on 16 vCPUs (AMD EPYC, Intel Xeon).", "r²SCAN+rVV10 single point on a slab in our DFT code, with a search for lower electronic states, 2 runs (84 to 93 atoms): 220 to 308 s each on 16 vCPUs (AMD EPYC, Intel Xeon).", "optB88-vdW single point on a slab in our DFT code, with a search for lower electronic states, 2 runs (84 to 93 atoms): 70 to 221 s each on 16 vCPUs (AMD EPYC, Intel Xeon).", "RPBE single point on a slab in our DFT code, with a search for lower electronic states, 2 runs (84 to 93 atoms): 65 to 80 s each on 16 vCPUs (AMD EPYC).", "searches for saddles and their ends with a learned potential, and not DFT (93 atoms): 44 s on one shared H100.", "rev-vdW-DF2 force constants of an adsorbate by finite differences in our DFT code, 2 runs (93 atoms): 577 to 1,482 s each on 16 vCPUs (AMD EPYC, Intel Xeon)."]}